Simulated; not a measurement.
{"formula": "Ni6GaSn", "space_group": "P4/mmm", "property": "plasma frequency and Fermi velocity", "method": {"name": "r²SCAN", "program": "The DFT code and BoltzTraP2 26.3.1", "known_error": "In our tests on 28 metals, its plasma frequencies missed the measured ones by 13% in the median and were mostly too high, most of all in the magnets Fe and FeSn, at 1.7 and 2.6 times the measured."}, "notes": ["BoltzTraP2 interpolated the bands from 728 irreducible k-points. The sums over the Fermi surface are at 300 K, without spin–orbit coupling. The plasma frequency is Drude's, unscreened. All electrons are taken to have one mean free path λ, which isn't calculated. Correlations that make electrons heavier are left out.", "These are the figures of the magnetic order that is given, and can change much with that order.", "The remaining notes are on the crystal's structure and ground state.", "r²SCAN can give a metal moments that are too large, or that the real one lacks, and can choose the wrong order."], "caution": "The crystal's structure or ground state is in some doubt; see the notes after the results.", "structure": {"cell": {"a": 3.631, "c": 7.177}, "sites": [["Ni", "1a", 0, 0, 0], ["Ni", "1b", 0, 0, 0.5], ["Ni", "4i", 0, 0.5, 0.2369], ["Ga", "1c", 0.5, 0.5, 0], ["Sn", "1d", 0.5, 0.5, 0.5]], "relaxed_in": "r²SCAN", "starting_structure": "a calculated one, made by putting other elements into a structure from the Materials Project or the Crystallography Open Database and relaxing it with the learned potential PET-OMat"}, "values": {"plasma_frequency_eV": 2.3, "rms_fermi_velocity_1e5_m_per_s": 2.49, "resistivity_times_mean_free_path_1e-16_ohm_m2": 26.0, "lowest_plasma_frequency_eV": 1.97, "highest_plasma_frequency_eV": 2.45, "resistivity_times_mean_free_path_along_best_axis_1e-16_ohm_m2": 21.9, "resistivity_times_mean_free_path_along_worst_axis_1e-16_ohm_m2": 41.0}, "ground_state": {"method": "r²SCAN", "program": "dft", "energy_above_hull_meV_per_atom": 9, "magnetic_order": "antiferromagnetic", "kind_of_order_is_decided_in_this_method": false}, "notes_on_the_results": {"notes": ["The plasma frequency is 2.45 eV in the ab plane and 1.97 along c, with a root mean square of 2.30. On their own k-mesh, these sums have 0.38 states per eV and atom at the Fermi level.", "The resistivity times λ is 21.9 × 10⁻¹⁶ Ω m² in the ab plane and 41.0 along c, with a harmonic mean of 26.0.", "The remaining notes are on the crystal's structure and ground state.", "The magnetic order is undecided, since the lowest states are too close to rank with confidence."]}, "run_times": {"this_property": ["r²SCAN single point with band energies, 9 runs (16 atoms, 484 k-points, spin-polarised): from 20 s (bands at 56 k-points) to 77 s (bands at 320 k-points) on 16 vCPUs (AMD EPYC), summing to 7.1 min.", "BoltzTraP2, band interpolation and Boltzmann transport, 4 runs (16 atoms): from 6 s (32 bands, 56 irreducible k-points) to 14 s (32 bands, 728 irreducible k-points) on 4 vCPUs (AMD EPYC), summing to 37 s.", "Together these used 1.9 vCPU-hours."]}}